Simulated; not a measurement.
{"property": "capture of carriers at a defect's level", "host": "monoclinic HfO₂", "formula": "HfO2", "space_group": "P2_1/c", "defect": "C on a site of O next to S on a site of O", "symbol": "C_O–S_O", "level": "(0/-1)", "lies_on": "site 1 of O's 2 kinds (4 Hf at a mean 2.20 Å in the crystal) and site 2 of O's 2 kinds (3 Hf at a mean 2.08 Å in the crystal)", "series": ["Capture at the levels of C_O–S_O in monoclinic HfO₂", "Capture at the (0/-1) level of C_O in monoclinic HfO₂, alone and with a neighbouring defect", "Capture at the (0/-1) level of S_O in monoclinic HfO₂, alone and with a neighbouring defect"], "method": "Every value is calculated by DFT, and not measured, in our plane-wave PAW DFT code. Each is under its method's name: the screened hybrid HSE06; DD-r²SCAN, which is r²SCAN with a share of 1/ε∞ = 0.22 of unscreened exact exchange; the middle-range hybrid HISS; or plain r²SCAN, whose gap is too narrow. The cell has 144 sites, on r²SCAN's lattice, with one mean-value k-point and smooth cutoffs centred on 510 eV (HSE06 and HISS) and 540 eV (DD-r²SCAN and r²SCAN). Each charge's start came from a search of many sites, shapes and spins in r²SCAN and HSE06, on an earlier build. HSE06 relaxed those starts. To find two states that a downhill path joins, one charge's structure is then given the other charge and relaxed. Each method relaxed both states at those spins, and followed each along the line through the minima, with closed shells kept unpolarised. Lower electronic states were searched for at both minima's structures, and not at the other points. The points take a looser SCF tolerance than the default, which moved a test's energy by under 0.2 meV. Where the carrier leaves its orbital on the defect, the difference of the two curves is extended as a straight line. Levels have Kumagai and Oba's correction (Phys. Rev. B 89, 195205), and count from that method's own band edges. The ions beyond the cell are added, as a second vibration that a point charge displaces, to the relaxation energies, Huang–Rhys factors, light, barriers and cross-sections. Cross-sections follow Alkauskas, Yan and Van de Walle (Phys. Rev. B 90, 075202), on each method's anharmonic curves. All take HSE06's electron–phonon coupling with the bands within 26 meV of the edge, uncorrected for the cell's charge, and a point charge's Sommerfeld factor at HSE06's harmonic mean mass. That analysis is by our own code. There is no spin–orbit coupling, dispersion term, vibrational entropy or narrowing of the gap by vibrations.", "lab_check": {"result": "This kind missed most of the marks that were set before it was compared with measurements. Only its levels passed. The figures are HSE06's, mostly for Si, Ge and GaN, and no gate oxide or silicon nitride was checked.", "levels": "Passed in HSE06 and DD-r²SCAN, and missed in the other two. 55 of 57 were found, and missed by 0.13 eV on average (10% of the gap), and by up to 0.67. DD-r²SCAN's missed by 0.13, HISS's by 0.18 and r²SCAN's by 0.28. Differences within a host missed by 0.14 eV, which is 90% of their mean size, though those over 0.2 eV had the right sign in 93% of pairs. The only three in oxides (Ga₂O₃ and ZnO) were all about 0.4 eV too shallow (34 to 71% of their depth). HSE06's gaps of GaN and AlN are 8% too narrow, and the other hybrids' 5 to 16% too wide. Oxides' gaps may be further off.", "relaxation_energies": "Missed. 20 were too large by 0.17 eV on average (53% of the measured mean), as an offset and not a factor, and the other hybrids' were larger still. In GaN about 0.07 eV of that comes from how the measured ones are defined. Changes within a host were good to 28%, and those over 0.1 eV had the right sign in 96% of pairs. Ten phonon energies were 37% too low, largely as they leave out the ions beyond the cell.", "light": "Missed. All 16 energies were too low, by 0.45 eV on average (17%; DD-r²SCAN's missed by 12% and HISS's by 11%) and by up to 1.3 in ZnO, though changes over 0.2 eV within a host all had the right sign. Ten widths in GaN were within 11% on average, but their order was unreliable.", "cross_sections": "Missed badly. 30 of 44 got a value. The 16 that release under three times their relaxation energy were off by a median factor of 10, and by up to 10⁵. The other 14 were off by a median factor of about 6,000, and by up to 10¹⁰ or more, nearly all too low, as were all 7 at attractive centres.", "barriers": "Missed. The cross-sections' own had a value for only 11, which missed by 0.02 eV on average, or as much as their size. Of the 16 classical barriers on the curves, 8 were under 0.1 eV, and the rest were 0.12 to 2.3 eV. So a high barrier or a small cross-section here doesn't show that the real capture is slow."}, "known_error": "A random sample, of 69 levels of 25 defects, was repeated in HSE06 in a cell about twice as large, at one k-point. In gaps over 2 eV the levels moved by 0.3% of the gap on average, the relaxation energies by 1.5% of their mean and the barriers by 5% of theirs. In narrower gaps those were 1.3%, 7% and 27%, the last mostly in a few cases. Cross-sections typically moved under twofold, but at worst by over 10⁵ (in Ge). By the later, fuller set of those repeats, about one in nine distances between the minima, and one in seven Huang–Rhys factors, moved by 10% or more. Searching 26 crossings in all coordinates changed their barriers by about 20% of their mean, and lowered 5 by over 0.1 eV. In a small cell, VASP's HSE06 repeated 172 sums of the two relaxation energies to 0.3% of their mean in the wider gaps, and to 0.5% in the narrower. In one more it ended in another electronic state, and was 55% higher. A barrier that rests on an extended curve is rough. Searching 61 defects again, with three times the random moves, found a lower state at 7 of their 183 stable charges (4%).", "definitions": "Q is the mass-weighted distance along the straight line from the higher charge's minimum (x = 0) to the lower's (x = 1). A charge's relaxation energy is its energy at the other's structure above its own minimum. Its phonon energy is from the cell's curvature along Q about that minimum, and its Huang–Rhys factor counts the phonons in its relaxation. A barrier on the curves is the least classical energy at which the two states meet, with the carrier at its band's edge. Tunnelling or a crossing off the line can make a real activation energy far lower, and a repulsive centre's field adds to it. Marcus's is (released − λ)²/4λ, for the mean relaxation energy λ, where the two are within twofold. A capture is inverted if it releases more than the final charge's relaxation energy. Light's energies are vertical ones, between the level and that band's edge. They're given where they lie in the gap and both charges keep the carrier on the defect, and don't show that it glows. A width is at half height, for a Gaussian. It takes one vibration along the line for all those in the cell, and so is narrower than they would give wherever soft and stiff ones both take part. A cross-section is for direct capture by many phonons alone, into one final structure, and is the coefficient over √(3kT/m), with the density-of-states mass. It leaves out capture through excited or hydrogen-like states, other vibrations, Auger capture and light, so a real one can be far larger. The carrier is taken to be in its band, though many oxides trap holes by themselves. A host's atom between the sites, with an empty site beside it, has sometimes just swung aside by about 1 Å, with its bonds whole. A small v is a vacancy.", "notes_with_values_in_HSE06_unless_they_name_another_method": ["In this host HSE06 traps a hole with no defect, about 0.11 eV from its band's edge. So a defect binds one only by as much as its level is deeper than that.", "Some of these results are doubtful; see the notes after them."], "band_gap_eV": {"HSE06": 5.72, "DD-r²SCAN": 6.58, "HISS": 6.58, "r²SCAN": 4.59}, "level_above_valence_band_eV": {"HSE06": 4.24, "DD-r²SCAN": 4.61, "HISS": 4.86, "r²SCAN": 3.34}, "distance_between_the_minima_u½Å": {"HSE06": 3.97, "DD-r²SCAN": 4.03, "HISS": 4.03, "r²SCAN": 4.09}, "longest_move_of_an_atom_Å": {"HSE06": 0.32, "DD-r²SCAN": 0.33, "HISS": 0.33, "r²SCAN": 0.33}, "part_of_each_relaxation_energy_from_ions_beyond_the_cell_eV": 0.28, "states": [{"charge": 0, "net_spin_μB": 0, "structure_in_HSE06": "One S lies 0.75 Å from a 3-fold site of O, with 1 C at 1.83 Å, 5 Hf at 2.37 to 3.17 Å and 6 O at 2.63 to 2.94 Å. One C lies 0.48 Å from a 4-fold site of O, with 1 S at 1.83 Å, 4 Hf at 2.16 to 2.33 Å and 2 O at 2.72 to 2.76 Å. Those two atoms are 1.83 Å apart. Only an atom's twelve nearest neighbours are counted, and others may be as near as the last.", "relaxation_energy_eV": {"HSE06": 1.96, "DD-r²SCAN": 2.04, "HISS": 2.13, "r²SCAN": 1.86}, "phonon_energy_meV": {"HSE06": 40, "DD-r²SCAN": 40, "HISS": 42, "r²SCAN": 38}, "Huang_Rhys_factor": {"HSE06": 46.0, "DD-r²SCAN": 47.0, "HISS": 48.0, "r²SCAN": 45.0}}, {"charge": -1, "net_spin_μB": 1, "structure_in_HSE06": "One S lies 0.68 Å from a 3-fold site of O, with 4 Hf at 2.38 to 3.01 Å, 1 C at 2.40 Å and 6 O at 2.70 to 2.98 Å. One C lies on a 4-fold site of O, with 4 Hf at 2.17 to 2.25 Å, 1 S at 2.40 Å and 3 O at 2.70 to 2.77 Å. Those two atoms are 2.40 Å apart.", "relaxation_energy_eV": {"HSE06": 1.58, "DD-r²SCAN": 1.69, "HISS": 1.73, "r²SCAN": 1.52}, "phonon_energy_meV": {"HSE06": 27, "DD-r²SCAN": 27, "HISS": 28, "r²SCAN": 26}, "Huang_Rhys_factor": {"HSE06": 52.0, "DD-r²SCAN": 55.0, "HISS": 56.0, "r²SCAN": 52.0}}], "electron_capture": {"reaction": "C_O–S_O(0) + e⁻ → C_O–S_O(-1)", "centre": "neutral", "energy_released_eV": {"HSE06": 1.48, "DD-r²SCAN": 1.97, "HISS": 1.72, "r²SCAN": 1.25}, "barrier_rests_on_an_extended_curve_in": "DD-r²SCAN and r²SCAN", "barrier_on_the_curves_eV": {"HSE06": 0.0, "DD-r²SCAN": 0.02, "HISS": 0.0, "r²SCAN": 0.03}, "Marcus's_barrier_eV": {"HSE06": 0.01, "DD-r²SCAN": 0.0, "HISS": 0.01, "r²SCAN": 0.03}, "emitted_light_eV": {"DD-r²SCAN": 0.28}, "absorbed_light_that_frees_the_carrier_eV": {"HSE06": 3.44, "DD-r²SCAN": 4.02, "HISS": 3.85, "r²SCAN": 3.11}, "direct_multiphonon_cross_section_at_300_K_cm²": {"HSE06": 1.7e-15, "DD-r²SCAN": 1e-15, "HISS": 1.9e-15, "r²SCAN": 7e-16}, "its_range_among_the_hybrids_in_decades": 0.3, "in_HSE06": {"coupling_eV_per_u½Å": 0.0066, "coupling_taken_at": "C_O–S_O(-1)", "Sommerfeld_factor_at_300_K": 1.0, "coefficient_at_300_K_cm³_per_s": 1.6e-08, "cross_section_cm²": {"150 K": 2.7e-15, "450 K": 1.2e-15}, "its_activation_energy_near_300_K_eV": -0.02}}, "hole_capture": {"reaction": "C_O–S_O(-1) + h⁺ → C_O–S_O(0)", "centre": "attractive", "energy_released_eV": {"HSE06": 4.24, "DD-r²SCAN": 4.61, "HISS": 4.86, "r²SCAN": 3.34}, "barrier_rests_on_an_extended_curve_in": "HSE06, DD-r²SCAN and HISS", "Marcus's_barrier_eV": {"HSE06": 0.86, "DD-r²SCAN": 1.01, "HISS": 1.11, "r²SCAN": 0.4}, "emitted_light_eV": {"HSE06": 2.28, "DD-r²SCAN": 2.56, "HISS": 2.73, "r²SCAN": 1.48}, "its_width_at_0_K_eV": {"HSE06": 0.57, "DD-r²SCAN": 0.58, "HISS": 0.59, "r²SCAN": 0.54}, "absorbed_light_that_frees_the_carrier_eV": {"DD-r²SCAN": 6.3}, "doubts_on_the_cross_section": "An attractive centre often captures much faster through its hydrogen-like states.", "direct_multiphonon_cross_section_at_300_K_cm²": {"HSE06": "under 1e-24", "DD-r²SCAN": "under 1e-24", "HISS": "under 1e-24", "r²SCAN": 1.1e-19}, "in_HSE06": {"coupling_eV_per_u½Å": 0.0043, "coupling_taken_at": "C_O–S_O(0)", "Sommerfeld_factor_at_300_K": 15.0}}, "agreement_between_methods": {"the_level_lies": {"in the gap's upper half": "HSE06, DD-r²SCAN, HISS and r²SCAN"}, "the_lower_barrier_on_the_curves_is": {"the electron's": "HSE06, DD-r²SCAN, HISS and r²SCAN"}, "the_electron's_capture_is": {"not inverted": "HSE06, HISS and r²SCAN", "inverted": "DD-r²SCAN"}, "the_hole's_capture_is": {"inverted": "HSE06, DD-r²SCAN, HISS and r²SCAN"}, "range_of_λ_among_the_hybrids_as_percent_of_its_mean": 9}, "atoms_in_HSE06": {"orbital_that_takes_the_carrier": "By Löwdin's projections at x = 0.5 and one k-point, which can make like atoms differ, it has 31% on C1 (mostly p), 22% on S1 (mostly p), 12% on Hf4 (mostly d), 8% on Hf5 (mostly d), 6% on Hf2 (mostly d) and 5% on Hf1 (mostly d), and 2% on the half of the atoms that is furthest from the defect.", "bonds_and_near_distances_that_change_most_Å_from_0_to_-1": ["S1–C1 1.831 → 2.400", "Hf3–S1 2.789 → 3.014", "Hf5–S1 2.616 → 2.419", "Hf4–C1 2.328 → 2.171", "Hf3–C1 2.316 → 2.205", "Hf6–S1 3.175 → 3.090"], "columns": "atom | place at x = 0, in Å from the defect's middle | move to x = 1, in Å | moments at x = 0 and 1, in μB | Bader charges likewise", "nearest_atoms": ["S1 | 0.63 -0.38 0.54 | 0.25 -0.02 0.16 | 0.00 0.20 | -0.72 -1.04", "C1 | -0.63 0.38 -0.54 | -0.29 0.06 -0.10 | 0.00 0.39 | -1.50 -1.67", "Hf1 | 0.55 -0.79 -1.92 | -0.07 0.05 0.13 | 0.00 0.04 | 2.58 2.58", "Hf2 | -0.07 1.80 1.12 | -0.05 -0.08 -0.08 | 0.00 0.06 | 2.58 2.56", "Hf3 | -2.06 -1.11 0.51 | 0.01 0.03 -0.02 | 0.00 0.02 | 2.70 2.68", "Hf4 | -1.65 1.86 -2.03 | -0.04 0.04 -0.04 | 0.00 0.13 | 2.72 2.65", "Hf5 | 3.11 -1.23 0.47 | 0.04 -0.01 0.03 | 0.00 0.05 | 2.70 2.67", "O1 | -0.61 -2.43 -0.56 | 0.00 0.02 0.02 | 0.00 0.00 | -1.39 -1.40", "O2 | 1.86 -2.72 1.16 | 0.09 -0.13 -0.03 | 0.00 0.01 | -1.35 -1.35", "O3 | -0.65 3.10 -0.41 | 0.01 0.01 -0.02 | 0.00 0.00 | -1.40 -1.40", "O4 | -1.61 0.41 2.04 | 0.00 -0.01 0.00 | 0.00 0.00 | -1.40 -1.40", "Hf6 | -0.39 -0.65 3.54 | 0.02 0.00 -0.02 | 0.00 0.00 | 2.77 2.76"]}, "curves_in_HSE06": {"columns": "x | Q in u½Å | the cell's energy in eV above its own minimum, of C_O–S_O(0) | of C_O–S_O(-1). Brackets mark a point that the curve leaves out, as one charge's electrons are changing their state there or before it, and a dash one that wasn't obtained.", "points": ["-0.72 | -2.86 | 2.660 | –", "-0.57 | -2.26 | 1.451 | –", "-0.40 | -1.61 | 0.640 | –", "-0.25 | -0.98 | 0.213 | (1.808)", "0.00 | 0.00 | 0.000 | 1.296", "0.25 | 0.99 | 0.154 | 0.741", "0.50 | 1.99 | 0.533 | 0.332", "0.75 | 2.98 | 1.055 | 0.083", "1.00 | 3.97 | 1.674 | 0.000", "1.32 | 5.26 | 2.588 | 0.140", "1.67 | 6.64 | 3.679 | 0.600", "2.03 | 8.05 | (4.891) | 1.399", "2.40 | 9.53 | – | 2.609"]}, "host_crystal": {"primitive_cell_Å": ["5.1136 0.0000 -0.0068", "0.0000 5.1816 0.0000", "-0.8647 0.0000 5.2237"], "supercell_matrix": [[-1, 2, -1], [1, 2, 1], [2, -1, -1]], "nearest_image_Å": 12.4, "means_over_directions_in_r²SCAN": {"optical_permittivity": 4.55, "static_permittivity": 17.6, "mean_longitudinal_optical_phonon_meV": 83}, "masses_of_one_band_and_valley_in_HSE06": {"electron": {"density_of_states": 1.6, "harmonic_mean": 1.3}, "hole": {"density_of_states": 3.1, "harmonic_mean": 2.7}}}, "notes_on_the_results": {"notes_with_values_in_HSE06_unless_they_name_another_method": ["This C_O–S_O(0) lies 0.03 eV above the lowest that was found at that charge. The level between the two charges' lowest states is at 4.27 eV from the valence band's edge.", "C_O–S_O(-1) is never the lowest charge (a negative U), by at least 0.42 eV: 0 and -2 are equal at 3.85 eV from the valence band's edge.", "When the lowest C_O–S_O(0) was given an electron, it relaxed to a state 0.22 eV above the lowest C_O–S_O(-1).", "In r²SCAN the carrier changes its orbital on the defect between the minima. The curves keep to one orbital, so barriers beyond that change are less sure."]}, "run_times": ["HSE06 relaxation and search for lower electronic states in our DFT code, 4 runs (144 atoms): 33 to 41 s each on one H100.", "HSE06 in our DFT code: both charges' relaxations, the points of both curves, and the searches for lower electronic states (144 atoms): 247 s on one H100.", "HSE06 relaxation of the perfect supercell, and band edges in the primitive cell, in our DFT code (144 atoms): 19 s on one H200.", "HSE06 electron–phonon couplings with the band edges in our DFT code (144 atoms): 169 s on one H100.", "DD-r²SCAN in our DFT code: both charges' relaxations, the points of both curves, and the searches for lower electronic states (144 atoms): 436 s on one H100.", "DD-r²SCAN relaxation of the perfect supercell, and band edges in the primitive cell, in our DFT code (144 atoms): 17 s on one H200.", "HISS in our DFT code: both charges' relaxations, the points of both curves, and the searches for lower electronic states (144 atoms): 343 s on one H100.", "HISS relaxation of the perfect supercell, and band edges in the primitive cell, in our DFT code (144 atoms): 49 s on one H200.", "r²SCAN in our DFT code: both charges' relaxations, the points of both curves, and the searches for lower electronic states (144 atoms): 1,875 s on 32 vCPUs (AMD EPYC 9755).", "r²SCAN relaxation of the perfect supercell, and band edges in the primitive cell, in our DFT code (144 atoms): 20 s on 32 vCPUs (AMD EPYC)."]}